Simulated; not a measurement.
{"material": "amorphous SiO₂/largely crystalline HfO₂ with an oxide layer of 50% Ce and 50% Sn", "family": "dipole layers between amorphous silica and largely crystalline hafnia", "design": {"dopant": "Sn", "codopant": "Ce", "share": 50}, "added_cations_1e14_per_cm2": {"Ce": 3.63, "Sn": 3.63}, "method": "Learned potentials made this structure. NEP89 quenched the two films, and PET-MAD relaxed them, and then, with every mass set to 25 u, melted the middle of the stack at 5000 K, held it at 3200 K for 4.5 ps, cooled it to 1400 K in 9 ps and then to 100 K, and relaxed it. r²SCAN at 500 eV (PAW, Γ point, dipole correction) then relaxed it for up to 12 steps, towards 0.12 eV/Å. Atoms tagged 0 stayed where the potentials put them, and those tagged 2 moved as one body. The undoped stacks' and crystalline oxides' values were calculated beforehand in the DFT code, with the same PAW files. A threshold shift is the vacuum step of a blank, which is the same stack with a layer of HfO₂, less this stack's.", "check_against_measurements": "This method missed its check: for six elements, differences between mean shifts were 0.32 V off, where 0.25 was allowed and predicting no change gives 0.44. That supports a large change's direction, and not its size. The other quantities are unchecked. No measured shift was compared for Ce. No measured shift was compared for Sn.", "limits": "There is no silicon channel, gate metal or fixed charge, and the layer was put at the interface by hand. The potentials have no explicit long-range electrostatics. PET-MAD's energies favour large dipoles more than r²SCAN's do, so it probably exaggerates differences between layers. The slab's free faces can set its gap. The melt's height is fixed by an assumed volume for each oxide, which the added thickness mostly repeats.", "note": "This is one small glass. Its step scatters from glass to glass by 0.6 to 1.2 V, depending on the layer, so only the mean of many is a prediction. A state's shares are as the DFT code divides it among the atoms, and another division would give other shares.", "zero_of_the_shifts": "The blank only adds HfO₂ to HfO₂, which should shift nothing, yet its vacuum step lies 0.26 ± 0.05 V from that of the stack with no layer, for an unknown cause. So the zero of these shifts is unsure by about that much, and those from the blank were mostly more negative than the measured ones.", "threshold_shift_of_all_cells_V": {"mean": -0.331, "standard_error": 0.055, "cells": 119, "mean_from_the_stack_with_no_layer": -0.073}, "r2SCAN": {"vacuum_step_hafnia_less_silica_eV": -1.101, "slab_gap_eV": 1.435, "highest_filled_state_shares": {"O": 0.95, "Si": 0.0, "Hf": 0.05, "Ce": 0.0, "Sn": 0.0}, "lowest_empty_state_shares": {"O": 0.04, "Si": 0.0, "Hf": 0.0, "Ce": 0.96, "Sn": 0.0}, "threshold_shift_V": -0.757, "largest_force_left_eV_per_angstrom": 0.07, "dopants": {"Ce": {"effective_coordination_number": 5.4, "oxygen_bond_angstrom": 2.26, "share_of_its_oxygens_on_Si": 0.29, "share_of_its_oxygens_on_Hf": 0.79}, "Sn": {"effective_coordination_number": 4.38, "oxygen_bond_angstrom": 2.002, "share_of_its_oxygens_on_Si": 0.56, "share_of_its_oxygens_on_Hf": 0.44}}, "Si_O_Si_bridges": 39, "oxygens_on_one_Si": 19, "O_O_bonds": 0}, "structure_from_the_learned_potentials": {"cell_angstrom": [10.5, 10.5, 29.0], "elements": "O O Si O Si O O O O O Si Si O O O O O O O Si O O Si O O O O O Si O O O O Si O Si O Si O O Si O O O Si O O O Si O Si Si Si Si Si O O O O O O O O O Si Si Si Si O Si O Si Hf O O O Hf Hf O O O O O O Hf Hf O O O O O O O O O O O O O O O Hf Hf O O Hf Hf O O Hf Hf O O O Hf O O Hf Hf Hf O Hf O O O O O Hf O O Hf Hf O Hf O O O O Hf Hf O O Hf Hf O O O O O O Ce O O Sn O Ce O Sn Sn O O Ce O Sn O O Ce O", "tags": "000100110111100000111011001101010000010101100100101111111100111110000000112212212121222121111221222222112111122221221122112121122211211112121112111111111111111111111111", "positions_angstrom": [[3.497, 2.172, 6.121], [4.709, 10.22, 8.448], [0.591, 2.062, 8.482], [7.369, 2.516, 9.241], [2.102, 1.363, 6.131], [1.678, 7.81, 5.023], [0.688, 2.194, 10.064], [2.429, 3.899, 11.357], [9.574, 1.588, 8.139], [8.596, 0.434, 10.344], [6.695, 3.94, 9.615], [9.126, 5.23, 11.265], [5.283, 3.811, 10.47], [1.025, 2.388, 5.465], [9.637, 4.157, 6.214], [4.038, 8.484, 5.675], [7.383, 0.137, 8.09], [5.687, 0.768, 6.281], [4.286, 6.911, 11.023], [5.552, 1.68, 14.998], [8.505, 5.993, 12.576], [10.448, 8.305, 8.756], [4.496, 1.085, 9.44], [7.785, 4.62, 10.592], [1.365, 6.654, 7.403], [8.922, 6.267, 7.834], [8.376, 8.298, 9.933], [2.289, 7.611, 9.657], [2.509, 8.99, 5.781], [0.061, 9.565, 11.408], [2.26, 10.498, 5.256], [3.288, 2.116, 9.945], [4.19, 7.248, 8.051], [8.236, 1.189, 8.958], [9.948, 6.637, 5.488], [6.011, 10.142, 7.422], [7.526, 5.428, 5.794], [3.631, 6.686, 9.516], [5.747, 3.474, 6.195], [3.107, 0.311, 11.93], [4.978, 2.168, 6.735], [9.862, 6.21, 10.23], [10.271, 4.132, 11.611], [4.911, 2.234, 8.378], [9.001, 5.64, 6.342], [6.701, 0.763, 15.722], [5.216, 6.1, 6.155], [1.629, 1.094, 7.679], [0.995, 3.09, 11.372], [0.963, 3.523, 7.842], [1.153, 5.712, 18.268], [9.306, 7.232, 9.112], [4.701, 0.294, 12.245], [3.642, 3.72, 10.24], [5.033, 6.087, 15.328], [3.828, 6.953, 14.557], [3.428, 5.073, 9.313], [0.911, 1.988, 12.569], [6.573, 4.87, 8.248], [2.074, 9.091, 7.333], [10.107, 5.127, 18.414], [5.333, 0.774, 10.797], [8.635, 9.167, 15.081], [5.14, 1.26, 13.482], [8.961, 9.486, 10.97], [6.244, 4.941, 6.641], [4.938, 7.596, 6.683], [1.471, 7.997, 8.329], [6.199, 8.6, 6.955], [1.042, 6.544, 5.804], [1.518, 5.007, 5.52], [0.704, 3.779, 6.24], [9.801, 3.709, 19.893], [8.687, 6.609, 15.437], [6.194, 6.168, 22.162], [9.694, 3.645, 21.972], [5.981, 3.591, 19.862], [7.944, 5.052, 22.454], [7.939, 8.931, 23.908], [10.191, 4.567, 14.614], [6.194, 3.643, 21.97], [5.878, 9.994, 18.126], [2.693, 6.167, 22.164], [8.114, 4.034, 16.747], [4.443, 5.053, 22.454], [0.942, 10.305, 22.44], [7.947, 6.492, 23.974], [8.848, 2.196, 18.879], [9.693, 0.924, 22.154], [0.42, 10.074, 17.974], [7.906, 4.553, 20.22], [6.157, 2.206, 18.306], [6.045, 4.954, 18.373], [4.441, 8.932, 23.912], [4.443, 6.492, 23.977], [1.285, 7.097, 19.064], [6.19, 8.896, 21.958], [4.442, 3.678, 23.923], [9.694, 6.17, 22.152], [4.441, 1.237, 23.969], [9.694, 8.898, 21.956], [6.194, 7.642, 23.545], [4.468, 0.963, 18.502], [7.426, 7.792, 18.551], [2.693, 8.893, 21.958], [7.843, 1.984, 17.031], [10.126, 10.104, 16.143], [4.456, 10.179, 20.188], [7.991, 10.141, 20.272], [0.942, 5.053, 22.453], [9.694, 7.64, 23.539], [0.944, 3.679, 23.925], [0.943, 1.236, 23.971], [0.905, 8.4, 15.928], [2.693, 7.642, 23.545], [2.692, 0.919, 22.153], [4.361, 2.291, 20.117], [6.27, 8.962, 19.806], [9.693, 2.386, 23.552], [6.193, 2.385, 23.55], [0.706, 2.213, 19.856], [9.749, 0.381, 19.359], [7.942, 3.678, 23.926], [0.898, 10.107, 20.384], [2.691, 3.643, 21.969], [3.145, 10.042, 17.598], [0.195, 7.371, 13.484], [4.441, 10.303, 22.438], [0.938, 6.491, 23.974], [6.193, 0.92, 22.156], [3.005, 8.769, 15.977], [3.076, 3.353, 16.489], [7.943, 1.236, 23.973], [2.5, 3.253, 19.925], [3.282, 7.417, 17.326], [2.483, 8.893, 13.637], [1.041, 4.724, 20.386], [0.942, 8.931, 23.911], [0.037, 2.536, 14.426], [7.943, 10.306, 22.439], [4.383, 4.846, 20.253], [6.06, 5.77, 14.151], [4.389, 6.099, 18.385], [2.693, 2.385, 23.548], [2.575, 4.767, 18.393], [8.135, 9.157, 12.329], [0.606, 0.366, 14.478], [5.24, 9.289, 12.539], [4.29, 1.779, 16.035], [8.494, 10.482, 17.491], [6.744, 9.084, 16.39], [6.316, 3.085, 15.109], [5.82, 6.821, 16.585], [1.347, 10.347, 12.71], [9.679, 1.712, 16.067], [7.939, 5.87, 17.762], [1.32, 5.666, 16.634], [0.276, 6.444, 15.215], [3.942, 7.862, 12.75], [4.74, 7.577, 19.6], [4.896, 9.244, 15.475], [2.375, 8.9, 19.4], [4.256, 4.935, 16.182], [8.78, 7.805, 13.569], [2.844, 2.233, 18.136], [8.68, 2.734, 13.616], [7.861, 4.429, 14.339], [1.831, 3.054, 15.136]]}, "structure_after_r2SCAN": {"cell_angstrom": [10.5, 10.5, 29.0], "elements": "O O Si O Si O O O O O Si Si O O O O O O O Si O O Si O O O O O Si O O O O Si O Si O Si O O Si O O O Si O O O Si O Si Si Si Si Si O O O O O O O O O Si Si Si Si O Si O Si Hf O O O Hf Hf O O O O O O Hf Hf O O O O O O O O O O O O O O O Hf Hf O O Hf Hf O O Hf Hf O O O Hf O O Hf Hf Hf O Hf O O O O O Hf O O Hf Hf O Hf O O O O Hf Hf O O Hf Hf O O O O O O Ce O O Sn O Ce O Sn Sn O O Ce O Sn O O Ce O", "tags": "000100110111100000111011001101010000010101100100101111111100111110000000112212212121222121111221222222112111122221221122112121122211211112121112111111111111111111111111", "positions_angstrom": [[3.497, 2.172, 6.121], [4.709, 10.22, 8.448], [0.591, 2.062, 8.482], [7.335, 2.486, 9.219], [2.102, 1.363, 6.131], [1.678, 7.81, 5.023], [0.701, 2.168, 10.054], [2.434, 3.877, 11.35], [9.574, 1.588, 8.139], [8.579, 0.408, 10.34], [6.68, 3.915, 9.591], [9.147, 5.158, 11.218], [5.277, 3.815, 10.457], [1.025, 2.388, 5.465], [9.637, 4.157, 6.214], [4.038, 8.484, 5.675], [7.383, 0.137, 8.09], [5.687, 0.768, 6.281], [4.24, 6.67, 10.971], [5.324, 1.511, 14.746], [8.414, 5.847, 12.512], [10.448, 8.305, 8.756], [4.486, 1.069, 9.427], [7.826, 4.536, 10.535], [1.365, 6.654, 7.403], [8.922, 6.267, 7.834], [8.313, 8.273, 9.841], [2.286, 7.556, 9.643], [2.509, 8.99, 5.781], [-0.024, 9.402, 11.361], [2.26, 10.498, 5.256], [3.29, 2.092, 9.951], [4.19, 7.248, 8.051], [8.236, 1.189, 8.958], [9.948, 6.637, 5.488], [6.011, 10.142, 7.422], [7.526, 5.428, 5.794], [3.598, 6.594, 9.459], [5.747, 3.474, 6.195], [3.002, -0.079, 11.532], [4.978, 2.168, 6.735], [9.854, 6.211, 10.239], [10.283, 4.066, 11.608], [4.911, 2.234, 8.378], [9.001, 5.64, 6.342], [6.57, 0.703, 15.459], [5.216, 6.1, 6.155], [1.629, 1.094, 7.679], [1.021, 3.031, 11.374], [0.963, 3.523, 7.842], [0.966, 5.281, 18.306], [9.306, 7.224, 9.098], [4.556, 0.008, 12.056], [3.636, 3.698, 10.217], [4.898, 5.851, 15.171], [3.639, 6.662, 14.417], [3.387, 4.982, 9.204], [0.944, 1.86, 12.509], [6.573, 4.87, 8.248], [2.074, 9.091, 7.333], [9.849, 4.77, 18.226], [5.307, 0.723, 10.785], [8.549, 8.902, 14.906], [4.657, 0.801, 13.45], [8.885, 9.424, 10.916], [6.244, 4.941, 6.641], [4.938, 7.596, 6.683], [1.471, 7.997, 8.329], [6.199, 8.6, 6.955], [1.042, 6.544, 5.804], [1.518, 5.007, 5.52], [0.704, 3.779, 6.24], [9.59, 3.335, 19.689], [8.562, 6.353, 15.498], [6.024, 5.788, 21.941], [9.524, 3.266, 21.751], [5.824, 3.247, 19.66], [7.774, 4.673, 22.233], [7.77, 8.552, 23.687], [9.98, 4.261, 14.554], [6.024, 3.264, 21.75], [5.737, 9.676, 17.883], [2.524, 5.788, 21.943], [7.74, 3.605, 16.39], [4.274, 4.674, 22.233], [0.772, 9.926, 22.219], [7.777, 6.113, 23.753], [8.698, 1.81, 18.742], [9.523, 0.545, 21.933], [0.294, 9.777, 17.82], [7.727, 4.176, 20.021], [6.064, 1.856, 18.151], [5.881, 4.605, 18.164], [4.271, 8.553, 23.691], [4.274, 6.113, 23.756], [1.169, 6.749, 18.95], [6.021, 8.516, 21.738], [4.272, 3.299, 23.702], [9.524, 5.791, 21.931], [4.272, 0.858, 23.748], [9.524, 8.519, 21.736], [6.025, 7.263, 23.324], [4.33, 0.671, 18.224], [7.266, 7.458, 18.346], [2.524, 8.514, 21.737], [7.749, 1.62, 16.903], [10.04, 9.816, 15.988], [4.283, 9.836, 19.934], [7.821, 9.788, 20.061], [0.773, 4.674, 22.232], [9.524, 7.261, 23.318], [0.774, 3.3, 23.704], [0.773, 0.857, 23.75], [0.781, 8.094, 15.8], [2.524, 7.262, 23.324], [2.523, 0.54, 21.932], [4.201, 1.938, 19.874], [6.103, 8.636, 19.572], [9.524, 2.007, 23.331], [6.023, 2.006, 23.33], [0.537, 1.861, 19.726], [9.632, 0.006, 19.233], [7.772, 3.299, 23.706], [0.764, 9.732, 20.188], [2.522, 3.264, 21.748], [3.011, 9.73, 17.35], [0.155, 6.98, 13.445], [4.272, 9.924, 22.218], [0.769, 6.112, 23.754], [6.023, 0.541, 21.935], [2.858, 8.446, 15.778], [2.894, 3.134, 16.359], [7.773, 0.857, 23.752], [2.352, 2.842, 19.712], [3.11, 7.112, 17.161], [2.435, 8.728, 13.502], [0.885, 4.42, 20.03], [0.772, 8.552, 23.69], [-0.107, 2.277, 14.335], [7.773, 9.927, 22.218], [4.24, 4.502, 20.065], [6.001, 5.738, 14.022], [4.23, 5.766, 18.195], [2.523, 2.006, 23.328], [2.484, 4.392, 18.236], [8.072, 9.009, 12.256], [0.509, 0.108, 14.318], [5.182, 9.024, 12.251], [4.239, 1.636, 15.977], [8.343, 10.107, 17.252], [6.616, 8.814, 16.142], [5.803, 2.956, 14.27], [5.639, 6.564, 16.468], [1.331, 10.2, 12.56], [9.627, 1.419, 15.994], [7.732, 5.543, 17.5], [1.151, 5.287, 16.62], [0.099, 6.086, 15.212], [3.899, 7.637, 12.669], [4.571, 7.25, 19.404], [4.78, 8.923, 15.225], [2.289, 8.554, 19.185], [4.14, 4.666, 15.993], [8.804, 7.616, 13.405], [2.621, 1.864, 17.923], [8.563, 2.387, 13.464], [7.623, 4.087, 14.055], [1.721, 2.808, 14.969]]}, "run_times": ["melt and quench of 2 cells with the learned potential PET-MAD, 64 runs (168 atoms): 2,200 to 5,643 s each on 4 vCPUs (AMD EPYC, Intel Xeon).", "r²SCAN relaxation, 127 runs (168 atoms): 482 to 7,716 s each on 16 vCPUs (AMD EPYC, Intel Xeon).", "HSE06 single point, 4 runs (168 atoms): 494 to 1,278 s each on 16 vCPUs (AMD EPYC, Intel Xeon)."]}